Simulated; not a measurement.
{"formula": "BaSr3Ni", "space_group": "Pmn2_1", "property": "one free layer's structure and bands, and the energy to peel it off the crystal", "method": {"name": "r²SCAN+rVV10", "program": "dft", "known_error": "In our tests its exfoliation energies lay within the wide scatter of measurements for three crystals and 35% under the one measurement for a fourth, and of gapless layers only graphene has been compared, whose work function it put 0.3 eV too low."}, "notes": ["The layer's values leave out spin–orbit coupling.", "The layer was relaxed with about 14 Å of vacuum between its images, keeping its symmetry, and wasn't tested for distortions or unstable vibrations. Its cell is converged to about 0.3% by its stress, with any steps made between relaxations in fixed cells.", "The space group and the ground state are the bulk crystal's, as are the sizes of the errors in the later notes, though their warnings about the method hold for the layer too."], "caution": "Some of these results are doubtful; see the notes after them.", "values": {"exfoliation_energy_meV_per_Å2": 45.2, "exfoliation_energy_meV_per_atom": 275, "layer_band_gap_eV": 0.0, "layer_states_at_fermi_level_per_eV_per_atom": 0.82, "layer_work_function_eV": 2.48, "layer_magnetic_order": null, "layer_thickness_between_outermost_nuclei_Å": 4.98, "layer_strain_when_freed_percent": {"least": -1.2, "greatest": 2.0}, "layer_spacing_in_the_crystal_Å": 7.41, "shortest_contact_between_layers_Å": 4.3}, "structure": {"free_layer": {"layer_group_in_its_standard_setting": "pm2_1n", "cell": {"a": 7.017, "b": 8.724, "gamma": 90.0}, "columns": ["element", "x", "y", "height_Å"], "atoms": [["Ba", 0.6075, 0.5, -2.491], ["Ba", 0.1075, 0.0, 2.491], ["Sr", 0.6483, 0.0, -2.284], ["Sr", 0.1298, 0.247, -1.104], ["Sr", 0.1298, 0.753, -1.104], ["Sr", 0.6298, 0.253, 1.104], ["Sr", 0.6298, 0.747, 1.104], ["Sr", 0.1483, 0.5, 2.284], ["Ni", 0.3835, 0.5, -0.083], ["Ni", 0.8835, 0.0, 0.083]], "relaxed_in": "r²SCAN+rVV10"}, "bulk_crystal": {"cell": {"a": 8.553, "b": 7.414, "c": 7.104}, "sites": [["Ba", "2a", 0, 0.1733, 0], ["Sr", "2a", 0, 0.8175, 0.4784], ["Sr", "4b", 0.2496, 0.3419, 0.4877], ["Ni", "2a", 0, 0.4976, 0.2352]], "relaxed_in": "r²SCAN+rVV10", "starting_structure": "a calculated one from the Alexandria database"}}, "ground_state": {"method": "r²SCAN+rVV10", "program": "dft", "energy_above_hull_meV_per_atom": 56, "magnetic_order": "ferromagnetic"}, "notes_on_the_results": {"notes": ["Those differ slightly, which adds to the error of any difference between the runs, and can by itself fail a check.", "The crystal's moments died in the free layer, and its values are without them. But its runs passed through a lower state on the way, so it may well be magnetic, and no order is given.", "The shortest contact between the crystal's layers is Ba–Sr, which may be partly a chemical bond, unlike those in the van der Waals crystals of our tests.", "The remaining notes are on the crystal's structure and ground state.", "DFT often gives a metal weak moments that the real one lacks, so this one's may not be real."]}, "run_times": {"this_property": ["r²SCAN+rVV10 single point, 9 runs (10 atoms, 504 k-points, spin-polarised): 1.9 to 7.2 min each on 16 vCPUs, summing to 38 min.", "r²SCAN+rVV10 single point, 5 runs (10 atoms, 56 k-points, cell with vacuum): from 2.1 min to 22 min (spin-polarised) on 16 vCPUs (AMD EPYC), summing to 80 min.", "r²SCAN+rVV10 relaxation in a fixed cell, 8 runs (10 atoms, 56 k-points, cell with vacuum): from 1.8 min (3 steps) to 35 min (spin-polarised, 5 steps) on 16 vCPUs (AMD EPYC), summing to 2.4 h.", "r²SCAN+rVV10 single point with band energies (10 atoms, 56 k-points, bands at 66 k-points, cell with vacuum): 88 s on 16 vCPUs (AMD EPYC).", "Together these used 69 vCPU-hours."]}}